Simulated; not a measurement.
{"formula": "Ca3Zr2SnN6", "space_group": "C2/m", "property": "electric field gradients and quadrupole couplings", "method": {"name": "r²SCAN", "program": "dft", "known_error": "In our tests on 74 crystals, 83 quadrupole couplings of various elements lay typically 10% from the measured ones, and within 25% four times in five, though small ones can be far off."}, "notes": ["The gradients are for atoms at rest. Vzz is the tensor's principal value of largest size. A coupling is the size of eQVzz/h, for the isotope's tabulated quadrupole moment Q (Stone, IAEA, INDC(NDS)-0833, 2021). A site's number counts its element's sites in the structure's order.", "Spin–orbit coupling is left out, which can move the gradients at and beside Sn. In our tests it moved some heavy elements' by next to nothing, and Bi's in Bi₂Se₃ by over half.", "The remaining notes are on the crystal's structure and ground state.", "The gap in r²SCAN is typically 20 to 30% too narrow, by our tests."], "structure": {"cell": {"a": 5.729, "b": 9.921, "c": 5.914, "beta": 108.83}, "sites": [["Ca", "2a", 0, 0, 0], ["Ca", "4g", 0, 0.3338, 0], ["Zr", "4h", 0, 0.1669, 0.5], ["Sn", "2d", 0, 0.5, 0.5], ["N", "4i", 0.235, 0, 0.7184], ["N", "8j", 0.2413, 0.3311, 0.7174]], "relaxed_in": "r²SCAN", "starting_structure": "a calculated one from the Alexandria database"}, "values": {"sites": {"Ca1": {"Vzz_1e21_V_per_m2": -2.1, "asymmetry": 0.38, "isotope": "43Ca", "quadrupole_coupling_size_MHz": 2.07, "highest_NQR_line_MHz": 0.437}, "Ca2": {"Vzz_1e21_V_per_m2": -2.07, "asymmetry": 0.19, "isotope": "43Ca", "quadrupole_coupling_size_MHz": 2.04, "highest_NQR_line_MHz": 0.436}, "Zr": {"Vzz_1e21_V_per_m2": 2.31, "asymmetry": 0.07, "isotope": "91Zr", "quadrupole_coupling_size_MHz": 9.83, "highest_NQR_line_MHz": 2.95}, "Sn": {"Vzz_1e21_V_per_m2": -0.72, "asymmetry": 0.31}, "N1": {"Vzz_1e21_V_per_m2": 3.2, "asymmetry": 0.12, "Vzz_axis": "towards a neighbouring Sn", "isotope": "14N", "quadrupole_coupling_size_MHz": 1.58, "highest_NQR_line_MHz": 1.23}, "N2": {"Vzz_1e21_V_per_m2": 3.25, "asymmetry": 0.1, "Vzz_axis": "towards a neighbouring Sn", "isotope": "14N", "quadrupole_coupling_size_MHz": 1.61, "highest_NQR_line_MHz": 1.25}}}, "ground_state": {"method": "r²SCAN", "program": "dft", "energy_above_hull_meV_per_atom": 48, "magnetic_order": "none"}, "notes_on_the_results": {"notes": ["By Löwdin's projections, N1's p orbital along the axis of Vzz holds 1.36 electrons, and the two across it 1.49 each on average; N2's p orbital along the axis of Vzz holds 1.36 electrons, and the two across it 1.49 each on average. These counts move charge from anions to cations, so they compare only between sites with like neighbours, and to about 0.03 electron. In our tests an imbalance of under 0.2 electron followed the gradient poorly."]}, "run_times": {"this_property": ["r²SCAN single point with electric field gradients (12 atoms, 252 k-points): 14 s on 4 vCPUs (AMD EPYC).", "r²SCAN single point (12 atoms, 252 k-points): 21 s on 4 vCPUs (AMD EPYC).", "Together these used 2.3 vCPU-minutes."]}}